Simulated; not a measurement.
{"formula": "Sr2Ge2Se5", "space_group": "P2_1/c", "property": "point defect", "of": {"defect": "P on Se's site", "site": ["Se", "4e", 0.0996, 0.0887, 0.9406]}, "method": {"name": "r²SCAN+rVV10 supercell at one k-point, searched from several starting structures in PBEsol, corrected for its size, and set against HSE06's band edges", "program": "VASP 6.6.1, with our DFT code for the band edges and the permittivity, and pydefect 0.10.1 for the correction", "known_error": "Twenty-four acceptors' levels were 0.26 eV from measured ones on average, and mostly too deep; formation energies were 0.5 eV off for Schottky and Frenkel pairs, nearly all in halides, and a like calculation of neutral oxygen vacancies was 0.8 eV off."}, "notes": ["Charges from +1 to −1 were calculated, in a supercell of 72 atoms whose images lie 12.1 Å apart. There, at one mean-value k-point, away from Γ, VASP relaxed twelve defect structures with PBEsol, and then, with r²SCAN+rVV10, the best at each charge that the defect held. A relaxation stops, often at its first step in the second functional, once it is predicted to gain under 4 meV more in the first or 8 meV in the second, and that gain is counted. One that runs out of steps may have up to 50 meV left. The size correction (after Kumagai and Oba) uses a static permittivity of 11.5 to 15.6 by axis. Of three sites it is on the one that is lowest at a charge of −1, by 0.58 and 0.80 eV in PBEsol. Its other charges were started only there, and on another site its levels may differ. Of the five sites that Se has, only three were calculated.", "Only the nearest neighbours are listed, so longer bonds may be left out.", "The remaining notes are on the crystal's structure and ground state.", "The gap in r²SCAN+rVV10 is typically 20 to 30% too narrow, by our tests."], "values": {"host_band_gap_eV": 2.15, "stable_charges": [1, -1], "transition_levels": [{"charges": "+1/-1", "above_valence_band_eV": 0.95, "below_conduction_band_eV": 1.19}], "formation_energy_with_fermi_level_at_valence_band_top_eV": {"+1": 0.04, "-1": 1.95}, "formation_energy_with_fermi_level_in_mid_gap_eV": 0.87, "growth_for_these_energies": {"favours_the_defect": "most", "chemical_potentials_from_elements_at_0_K_eV": {"P": 0.0, "Se": -0.54}, "in_equilibrium_with": ["elemental P", "solid GeP from the Materials Project", "solid SrSe from the Materials Project"]}}, "structure": {"cell": {"a": 8.451, "b": 12.29, "c": 12.094, "beta": 130.58}, "sites": [["Sr", "4e", 0.0142, 0.1625, 0.4685], ["Sr", "4e", 0.4597, 0.6971, 0.5211], ["Ge", "4e", 0.1589, 0.0507, 0.1638], ["Ge", "4e", 0.4861, 0.0195, 0.6879], ["Se", "4e", 0.0656, 0.2056, 0.2214], ["Se", "4e", 0.0996, 0.0887, 0.9406], ["Se", "4e", 0.253, 0.5575, 0.9575], ["Se", "4e", 0.3224, 0.5079, 0.286], ["Se", "4e", 0.4776, 0.7125, 0.7928]], "relaxed_in": "r²SCAN+rVV10", "starting_structure": "a calculated one from the Materials Project"}, "ground_state": {"method": "r²SCAN+rVV10", "program": "our DFT code", "energy_above_hull_meV_per_atom": 0, "magnetic_order": "none"}, "notes_on_the_results": {"notes": ["Aligned by the mean electrostatic potential, HSE06's valence-band top lies 0.30 eV below r²SCAN+rVV10's, and its conduction-band bottom 0.21 eV above r²SCAN+rVV10's, whose gap is 1.63 eV with the supercell's settings. Unless it is said below, a deep level stays put while those edges move, so its depth changes by that edge's shift.", "The level (+1/−1) takes more than one electron at once (negative U), and there the charge 0 lies 0.14 eV higher with its hole self-trapped (and its self-interaction taken out).", "At a charge of −1, it has 2 Ge at 2.29 Å, where Se had 2 Ge at 2.39 to 2.45 Å. At a charge of +1, it has 1 Se at 2.28 Å and 2 Ge at 2.38 Å, where Se had 2 Ge at 2.39 to 2.45 Å, and one Se atom has moved 1.6 Å towards the defect's site.", "The following capture's numbers are only for information, and aren't settled, since one of its two states is never stable. At a charge of 0 the defect can capture an electron from the conduction-band bottom, which frees 1.34 eV. The atoms then move, by 3.8 amu^½ Å in mass-weighted distance, and give 0.35 eV to phonons, so the emission peaks at 0.98 eV. Of that relaxation, 0.12 eV is the correction for the cell's size, mostly for the ions' polarisation beyond it. The motion and its forces are only those within the cell. By the forces that set off that motion, the phonons' mean energy is 21 meV, and so the Huang–Rhys factor is 17. That makes the band 0.20 eV wide at half its height in the cold, and 0.33 eV at 300 K. The two states' parabolas cross 0.69 eV up, which is the classical barrier to capture without light. Any error in HSE06's gap passes into these energies. This capture is at the level (0/−1), 0.81 eV above the valence-band top and 1.34 eV below the conduction-band bottom. That isn't among the levels above, since the state at a charge of 0 misses being stable by 0.14 eV where it comes nearest. In that state the hole traps itself. 49% of its orbital is on one P, with 6% on one Se nearby. The P's 2 bonds to Ge, of 2.29 Å, lengthen by 0.05 Å, and its 2 bonds to Sr, of 3.15 to 3.46 Å, lengthen by between 0.08 and 0.22 Å.", "With the Fermi level at the valence-band top, the formation energy is 1.14 eV at a charge of 0. By these runs that charge is never stable.", "With the Fermi level less than 0.20 eV below the conduction-band bottom its energy is below zero, so it would form until it had pushed the Fermi level back."]}, "run_times": {"this_property": ["Our DFT code, r²SCAN single point (36 atoms, 12 k-points): 48 s on 4 vCPUs (AMD EPYC).", "Our DFT code, r²SCAN single point (36 atoms, 54 k-points): 38 s on 16 vCPUs (AMD EPYC).", "Our DFT code, r²SCAN single point with band energies, 3 runs (36 atoms, 12 k-points): from 33 s (bands at 29 k-points) to 57 s (bands at 54 k-points) on 16 vCPUs (AMD EPYC), summing to 2.0 min.", "Our DFT code, HSE06 single point with band energies (36 atoms, 8 k-points, bands at 2 k-points): 6.0 min on 32 vCPUs (AMD EPYC).", "Our DFT code, r²SCAN single point with band energies (36 atoms, 24 k-points, bands at 4 k-points): 19 s on 16 vCPUs (AMD EPYC).", "Our DFT code, r²SCAN DFPT Γ-point phonons, permittivity and Born charges with their ground state (36 atoms, 24 k-points, further k-points of its own for the field's response): 7.3 min on 16 vCPUs (AMD EPYC).", "pydefect, finite-size charge corrections, 40 runs: 2 to 4 s each on 4 vCPUs (AMD EPYC), summing to 1.7 min.", "Its runs, timed or not, include those on the perfect crystal, and any on an element, but not those behind its hull of competing phases."]}}